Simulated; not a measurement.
{"material": "amorphous Ba₀.₅La₀.₅O₀.₇₆N₀.₃₃ on GaSb", "family": "amorphous insulators on silicon, germanium and other cubic channels", "design": {"channel": "GaSb", "host": "Ba", "guest": "La", "share": 0.5, "nitrogen": 0.3}, "what": "one cell of amorphous Ba₀.₅La₀.₅O₀.₇₆N₀.₃₃", "formula": "Ba22La22N14O34", "method": "Quenched from the melt with the learned potential PET-MAD, which also gave the vibrations, and relaxed with its cell in r²SCAN (our DFT code). The gap with vibrations is from one snapshot, so its difference from the gap at rest is noisy. A gap is at Γ. It passes over one filled level for every 20 anions, and up to as many empty ones that are spread over fewer than ten atoms. The optical permittivity is from r²SCAN in VASP.", "check_against_measurements": {"summary": "This method failed its check, against internal photoemission from one group on 12 channels and photoemission from seven groups on silicon. Between channels, a change in the insulator's conduction edge over the channel's valence edge was 0.68 eV off (root mean square), where 0.5 was allowed and predicting no change gives 0.70. A change of insulator was 0.69 eV off for electrons, against 0.64, and 0.87 for holes, against 0.92. Without silica, both were about twice as far off as predicting no change. Against internal photoemission, the conduction edges of insulators other than silica lay 0.5 eV too low on silicon, on average, and 0.5 eV too high on germanium. Barriers for holes were 0.7 eV too high on average, and Al₂O₃'s and HfO₂'s on silicon 0.9 to 2.3 eV too high. Nine of the alloy channels weren't compared, SiGe among them. The channel's gap, which the barrier for electrons subtracts, is unchecked, as are the density, the permittivity and the bonds.", "properties": {}}, "caveats": ["By our own rule, a cell is partly crystallised if its cations' strongest Bragg peak is over half a perfect crystal's. Glassy ones have 0.15 to 0.4 of it, and some lie between.", "The hybrid's gaps of these glasses can miss those of real films by about 2 eV either way. Silica's is 9.9 eV against a measured 8.9 (Afanas'ev and Stesmans, 2000)."], "quench_ps": 13.8, "partly_crystallised": false, "density_g_cm3": 5.185, "optical_permittivity_zz": 4.414, "gap_ev": {"r2scan": 1.187, "hse06": 1.83, "dielectric_dependent_pbe0": 2.381, "dielectric_dependent_pbe0_with_vibrations": 1.956}, "cations": {"Ba": {"anions_around": 4.5, "median_bond_angstrom": 2.672}, "La": {"anions_around": 4.955, "median_bond_angstrom": 2.424}}, "largest_force_left_ev_angstrom": 0.048, "structure_from_learned_potential": {"lattice_angstrom": [[12.983, 0.0, 0.0], [0.0, 12.983, 0.0], [0.0, 0.0, 12.983]], "sites_fractional": [["La", 0.7073, 0.6808, 0.8184], ["Ba", 0.4769, 0.531, 0.6735], ["La", 0.1575, 0.8446, 0.926], ["N", 0.5369, 0.3449, 0.3091], ["La", 0.4871, 0.1855, 0.2359], ["La", 0.7723, 0.3758, 0.5598], ["N", 0.0015, 0.9954, 0.7941], ["O", 0.6968, 0.28, 0.7069], ["Ba", 0.6119, 0.9397, 0.7341], ["La", 0.5928, 0.0212, 0.024], ["Ba", 0.2759, 0.2851, 0.3962], ["Ba", 0.3758, 0.8019, 0.6272], ["N", 0.7996, 0.4541, 0.3871], ["N", 0.5898, 0.5322, 0.1577], ["La", 0.7818, 0.4035, 0.8266], ["Ba", 0.5331, 0.2693, 0.524], ["O", 0.6407, 0.5137, 0.8004], ["Ba", 0.3508, 0.907, 0.128], ["N", 0.7114, 0.8966, 0.0975], ["O", 0.5508, 0.7509, 0.7444], ["O", 0.8638, 0.2141, 0.5351], ["La", 0.6275, 0.5142, 0.3703], ["Ba", 0.0336, 0.3874, 0.9231], ["La", 0.4217, 0.4497, 0.2069], ["O", 0.3344, 0.629, 0.5545], ["La", 0.3407, 0.0364, 0.8648], ["Ba", 0.915, 0.0245, 0.4668], ["O", 0.0917, 0.6589, 0.3705], ["N", 0.2229, 0.0104, 0.9939], ["La", 0.8448, 0.9215, 0.9431], ["O", 0.4187, 0.3278, 0.6791], ["Ba", 0.6785, 0.9922, 0.2754], ["Ba", 0.1261, 0.3836, 0.1878], ["O", 0.0209, 0.9784, 0.3184], ["Ba", 0.7026, 0.3631, 0.1834], ["O", 0.0289, 0.908, 0.5772], ["N", 0.1765, 0.4413, 0.8025], ["Ba", 0.1916, 0.6579, 0.1895], ["O", 0.8539, 0.5572, 0.8855], ["O", 0.8027, 0.8939, 0.386], ["O", 0.4202, 0.5845, 0.86], ["N", 0.2562, 0.8925, 0.7791], ["La", 0.0666, 0.1054, 0.9288], ["Ba", 0.1302, 0.0822, 0.2086], ["O", 0.0981, 0.5407, 0.0566], ["O", 0.6503, 0.1577, 0.1545], ["N", 0.9753, 0.783, 0.9229], ["La", 0.6736, 0.7055, 0.1501], ["La", 0.159, 0.0003, 0.6701], ["La", 0.2674, 0.545, 0.9372], ["O", 0.679, 0.686, 0.3342], ["La", 0.2449, 0.3172, 0.6986], ["Ba", 0.9902, 0.3275, 0.4489], ["O", 0.2701, 0.9452, 0.5334], ["O", 0.4917, 0.9317, 0.9031], ["O", 0.6087, 0.6845, 0.9693], ["O", 0.8905, 0.4394, 0.6713], ["O", 0.6738, 0.3572, 0.9695], ["O", 0.907, 0.2505, 0.8732], ["Ba", 0.9118, 0.8833, 0.195], ["Ba", 0.134, 0.8523, 0.4163], ["O", 0.8544, 0.6794, 0.1594], ["O", 0.1305, 0.2602, 0.032], ["La", 0.3978, 0.9779, 0.4084], ["Ba", 0.8127, 0.1823, 0.0312], ["Ba", 0.8869, 0.6341, 0.3481], ["Ba", 0.5487, 0.2648, 0.833], ["N", 0.78, 0.8413, 0.7511], ["Ba", 0.8438, 0.1378, 0.7287], ["O", 0.3265, 0.266, 0.1948], ["O", 0.4211, 0.1526, 0.4079], ["O", 0.1586, 0.4015, 0.549], ["La", 0.4472, 0.7546, 0.9025], ["O", 0.7114, 0.0607, 0.8959], ["O", 0.5255, 0.9045, 0.514], ["La", 0.553, 0.5027, 0.9753], ["O", 0.2205, 0.1516, 0.7754], ["O", 0.1054, 0.2453, 0.325], ["N", 0.9475, 0.0309, 0.0433], ["La", 0.9563, 0.8361, 0.7294], ["N", 0.2852, 0.7297, 0.0032], ["Ba", 0.0529, 0.5322, 0.6795], ["N", 0.2665, 0.4973, 0.2946], ["N", 0.3791, 0.4242, 0.0248], ["Ba", 0.6825, 0.797, 0.4956], ["O", 0.2636, 0.9291, 0.2881], ["O", 0.4508, 0.1516, 0.9744], ["La", 0.3108, 0.2574, 0.0192], ["O", 0.4888, 0.9987, 0.2361], ["La", 0.2168, 0.5569, 0.4539], ["La", 0.9457, 0.6356, 0.0109], ["O", 0.6047, 0.4527, 0.5352]]}, "structure_after_r2scan": {"lattice_angstrom": [[12.872, 0.276, -0.11], [0.276, 13.262, 0.293], [-0.11, 0.293, 12.803]], "sites_fractional": [["La", 0.7041, 0.6894, 0.8048], ["Ba", 0.4736, 0.5267, 0.6707], ["La", 0.1598, 0.8471, 0.9349], ["N", 0.536, 0.3433, 0.3093], ["La", 0.4907, 0.1883, 0.239], ["La", 0.765, 0.3674, 0.5452], ["N", 0.9959, 0.9983, 0.7969], ["O", 0.6906, 0.2879, 0.706], ["Ba", 0.6058, 0.9434, 0.7242], ["La", 0.5935, 0.0236, 0.027], ["Ba", 0.2778, 0.2827, 0.3979], ["Ba", 0.3749, 0.7971, 0.6277], ["N", 0.7886, 0.4524, 0.375], ["N", 0.5871, 0.5352, 0.1569], ["La", 0.7823, 0.4072, 0.8132], ["Ba", 0.5295, 0.2749, 0.527], ["O", 0.6455, 0.5265, 0.7926], ["Ba", 0.3601, 0.8992, 0.1364], ["N", 0.7178, 0.8969, 0.1057], ["O", 0.5471, 0.7641, 0.7433], ["O", 0.8543, 0.2025, 0.5294], ["La", 0.6154, 0.5241, 0.3627], ["Ba", 0.0324, 0.3853, 0.9234], ["La", 0.4166, 0.4494, 0.2007], ["O", 0.3353, 0.6329, 0.544], ["La", 0.3415, 0.0384, 0.869], ["Ba", 0.9116, 0.0107, 0.4772], ["O", 0.0867, 0.6566, 0.3753], ["N", 0.2282, 0.0063, 0.9975], ["La", 0.852, 0.9284, 0.9587], ["O", 0.4138, 0.3315, 0.681], ["Ba", 0.6808, 0.9877, 0.2799], ["Ba", 0.1273, 0.3807, 0.189], ["O", 0.0211, 0.9725, 0.3289], ["Ba", 0.7036, 0.3631, 0.1954], ["O", 0.0443, 0.8963, 0.5876], ["N", 0.1694, 0.4493, 0.8012], ["Ba", 0.1805, 0.655, 0.1863], ["O", 0.8847, 0.5526, 0.8475], ["O", 0.81, 0.8803, 0.3911], ["O", 0.417, 0.5968, 0.8531], ["N", 0.2644, 0.8918, 0.7881], ["La", 0.0677, 0.1063, 0.9287], ["Ba", 0.1254, 0.0785, 0.2114], ["O", 0.0977, 0.5393, 0.0517], ["O", 0.6537, 0.1565, 0.159], ["N", 0.9762, 0.7801, 0.9263], ["La", 0.6773, 0.7102, 0.1444], ["La", 0.161, 0.9992, 0.6725], ["La", 0.2674, 0.5483, 0.9297], ["O", 0.6801, 0.685, 0.3321], ["La", 0.2375, 0.3225, 0.7007], ["Ba", 0.991, 0.3165, 0.4577], ["O", 0.2737, 0.9518, 0.5379], ["O", 0.4925, 0.9317, 0.9155], ["O", 0.6182, 0.6869, 0.9642], ["O", 0.8912, 0.426, 0.6492], ["O", 0.683, 0.3655, 0.9652], ["O", 0.9067, 0.2528, 0.8717], ["Ba", 0.9166, 0.8708, 0.2112], ["Ba", 0.1443, 0.8451, 0.4244], ["O", 0.8573, 0.6748, 0.1538], ["O", 0.1295, 0.2545, 0.0367], ["La", 0.4007, 0.9822, 0.4125], ["Ba", 0.8116, 0.1861, 0.0341], ["Ba", 0.8814, 0.6239, 0.3474], ["Ba", 0.5491, 0.272, 0.8433], ["N", 0.7739, 0.8388, 0.7143], ["Ba", 0.8379, 0.1406, 0.7321], ["O", 0.3262, 0.2741, 0.1933], ["O", 0.4295, 0.1512, 0.4134], ["O", 0.1646, 0.3893, 0.5393], ["La", 0.4421, 0.7607, 0.9041], ["O", 0.7156, 0.0679, 0.9031], ["O", 0.5314, 0.9054, 0.5212], ["La", 0.5588, 0.5109, 0.9729], ["O", 0.2095, 0.1547, 0.7773], ["O", 0.1047, 0.2414, 0.329], ["N", 0.9529, 0.0292, 0.0512], ["La", 0.9535, 0.8423, 0.736], ["N", 0.2871, 0.7296, 0.0116], ["Ba", 0.0203, 0.5444, 0.689], ["N", 0.2598, 0.4957, 0.2925], ["N", 0.3836, 0.4231, 0.0143], ["Ba", 0.6872, 0.7892, 0.503], ["O", 0.2684, 0.9269, 0.2936], ["O", 0.4496, 0.1536, 0.9714], ["La", 0.3104, 0.2628, 0.0169], ["O", 0.4897, 0.0038, 0.2383], ["La", 0.2157, 0.5507, 0.4557], ["La", 0.9422, 0.6298, 0.9993], ["O", 0.5988, 0.4546, 0.5308]]}, "run_times": ["r²SCAN and HSE06 on the channel's crystal in our DFT code (8 atoms): 64 s on 16 vCPUs (AMD EPYC).", "melt, quench and vibrations of the glass with PET-MAD, 6 runs (92 atoms): 828 to 2,123 s each on 4 vCPUs (AMD EPYC, Intel Xeon).", "r²SCAN relaxation of the glass in our DFT code, with no result: 1,116 s on 16 vCPUs (Intel Xeon).", "r²SCAN relaxation of the glass in our DFT code, 5 runs (92 atoms): 292 to 811 s each on 16 vCPUs (AMD EPYC, Intel Xeon).", "levels of the glass in our DFT code, once with HSE06 and twice with dielectric-dependent PBE0, 5 runs (92 atoms): 392 to 921 s each on 16 vCPUs (AMD EPYC, Intel Xeon).", "melt and quench of the insulator on the channel with PET-MAD, 10 runs (236 atoms): 572 to 1,207 s each on 16 vCPUs (AMD EPYC, Intel Xeon).", "r²SCAN relaxation of the stack in our DFT code, 10 runs (236 atoms): 625 to 1,479 s each on 16 vCPUs (AMD EPYC, Intel Xeon)."]}